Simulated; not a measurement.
{"formula": "La4Y3Mg", "space_group": "P4/mmm", "property": "orbital make-up of the electronic states", "method": {"name": "r²SCAN, with Löwdin's projections of the states", "program": "our DFT code", "known_error": "In our tests on 61 crystals, our DFT code and VASP agreed within 0.05 eV on a centre and 1 point on a share nine times in ten, but another choice of orbitals often changes a share by 10 to 60% of itself, and typically moves a centre by 0.1 eV, or by 0.3 for an early metal's d and 0.7 for a metal's p."}, "notes": ["Our DFT code projects the states on free atoms' orbitals, made orthogonal by Löwdin's method, and our own script averages over energy, so counts and shares are approximate.", "A shell's centre is the mean energy of the middle 80% of its filled states, over all its element's atoms, and its marks are the means around their 10% and 90% points. Its count includes its share of the bonds, so a formally empty shell has one too.", "Energies are from the Fermi level, and states are counted down to −12 eV, or −17 for La 5d and Y 4d. A shell may have gaps between its marks, so its centre is a mean and needn't be a level. Weight in a distant band can pull a mark far out, and the centre too.", "Densities of states are of both spins, and are converged to about 5%, except beside narrow peaks and in dips. Those at the Fermi level are averaged over about 0.1 eV, so beside a steep edge they take in its tail.", "The rest of the states lies in shells that aren't named, such as most elements' outer s, or in no orbital, as between the atoms. Most metals' empty p shells aren't projected on, so their neighbours' counts and shares take in part of that weight.", "The d shells of La and Y are wide enough to take in part of the neighbours' states, so their weight in the filled states and at the Fermi level can be too high.", "The f shell of La is empty in the free atom, so its count is mixed in from other states, and its weight in the filled states and at the Fermi level depends much on the projection.", "The remaining notes are on the crystal's structure and ground state.", "r²SCAN can give a metal moments that are too large, or that the real one lacks, and can choose the wrong order."], "values": {"filled_shells": {"La 5d": {"electrons_per_atom": 2.5, "centre_eV": -1.03, "lower_mark_eV": -2.2, "upper_mark_eV": -0.3}, "La 4f": {"electrons_per_atom": 0.1, "centre_eV": -0.63, "lower_mark_eV": -1.4, "upper_mark_eV": -0.1}, "Y 4d": {"electrons_per_atom": 1.8, "centre_eV": -0.87, "lower_mark_eV": -1.8, "upper_mark_eV": -0.3}}, "states_at_the_fermi_level_per_eV_per_atom": 0.93, "mean_states_per_eV_per_atom_in_ranges_from_the_fermi_level": {"−1.5 to 0 eV": 1.25, "−0.3 to 0 eV": 0.84, "0 to 0.3 eV": 1.0, "0 to 1.5 eV": 1.57}, "shares_at_the_fermi_level_percent": {"La 5d": 55, "Y 4d": 27, "La 4f": 5, "the rest": 14}, "states_at_the_fermi_level_per_eV_per_atom_of_its_element": {"La 5d": 1.02, "La 4f": 0.093, "Y 4d": 0.66}}, "structure": {"cell": {"a": 3.82, "c": 19.217}, "sites": [["La", "2g", 0, 0, 0.1332], ["La", "2g", 0, 0, 0.3887], ["Y", "1c", 0.5, 0.5, 0], ["Y", "2h", 0.5, 0.5, 0.2591], ["Mg", "1d", 0.5, 0.5, 0.5]], "relaxed_in": "r²SCAN", "starting_structure": "a calculated one from the Alexandria database"}, "ground_state": {"method": "r²SCAN", "program": "our DFT code", "energy_above_hull_meV_per_atom": 35, "magnetic_order": "ferromagnetic"}, "notes_on_the_results": {"notes": ["Within 1.5 eV of the Fermi level the density of states, per eV and atom and averaged over about 0.1 eV, is highest (2.44) at the upper end of that range. Within 1.5 eV of the Fermi level it is lowest (0.77) at the lower end of that range."]}, "run_times": {"this_property": ["Our DFT code, r²SCAN single point with density of states (8 atoms, 243 k-points, 1,156-point k-mesh for the density of states, spin-polarised): 49 s on 16 vCPUs (AMD EPYC)."]}}